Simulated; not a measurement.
{"formula": "MgTe", "space_group": "P6_3mc", "property": "point defect", "of": {"defect": "interstitial Li"}, "method": {"name": "r²SCAN+rVV10 supercell at one k-point, searched from several starting structures in PBEsol, corrected for its size, and set against HSE06's band edges", "program": "VASP 6.6.1, with our DFT code for the band edges and the permittivity, and pydefect 0.10.1 for the correction", "known_error": "This sort of defect wasn't checked systematically, but donors' levels deeper than 0.1 eV were 0.4 eV from measured ones on average, and anion vacancies' 0.6 eV; formation energies were 0.5 eV off for Schottky and Frenkel pairs, nearly all in halides, and a like calculation of neutral oxygen vacancies was 0.8 eV off."}, "notes": ["Charges from +1 to −3 were calculated, in a supercell of 48 atoms whose images lie 11.8 Å apart. There, at one mean-value k-point, away from Γ, VASP relaxed 14 defect structures with PBEsol, and then, with r²SCAN+rVV10, the best at each charge that the defect held. A relaxation stops, often at its first step in the second functional, once it is predicted to gain under 4 meV more in the first or 8 meV in the second, and that gain is counted. One that runs out of steps may have up to 50 meV left. The size correction (after Kumagai and Oba) uses a static permittivity of 7.1 to 7.5 by axis.", "The band edges are HSE06's, by our DFT code, 3.4 eV apart. Aligned by the mean electrostatic potential, HSE06's valence-band top lies 0.27 eV below r²SCAN+rVV10's, and its conduction-band bottom 0.03 eV below r²SCAN+rVV10's, whose gap is 3.14 eV with the supercell's settings. These values leave out spin–orbit coupling, which narrows the ground state's gap by 0.26 eV. Unless it is said below, a deep level stays put while those edges move, so its depth changes by that edge's shift.", "Only the nearest neighbours are listed, so longer bonds may be left out.", "The remaining notes are on the crystal's structure and ground state.", "The gap in r²SCAN+rVV10 is typically 20 to 30% too narrow, by our tests.", "With spin–orbit coupling a gap in r²SCAN+rVV10 is usually too narrow, so it needn't be nearer the real one than the gap without."], "caution": "Some of these results are doubtful; see the notes after them.", "values": {"stable_charges": null, "transition_levels": null, "formation_energy_with_fermi_level_at_valence_band_top_eV": null, "formation_energy_with_fermi_level_in_mid_gap_eV": null}, "structure": {"cell": {"a": 4.559, "c": 7.426}, "sites": [["Mg", "2b", "1/3", "2/3", 0], ["Te", "2b", "1/3", "2/3", 0.3762]], "relaxed_in": "r²SCAN+rVV10", "starting_structure": "a measured one from the Crystallography Open Database"}, "ground_state": {"method": "r²SCAN+rVV10", "program": "our DFT code", "energy_above_hull_meV_per_atom": 0, "magnetic_order": "none"}, "notes_on_the_results": {"notes": ["The defect's levels aren't settled, since at a charge of −3 the whole cell rearranged. Started from the same rearrangement, the perfect supercell gains nothing that matters in PBEsol, so the rearrangement is the defect's own, and reaches too far for this cell.", "The study goes on without counting those runs of the defect, so none of the numbers below is settled. As the Fermi level rises through the gap, the defect's charge goes from +1 to 0, then −1. (+1/0) lies 3.25 eV above the valence-band top and 0.12 eV below the conduction-band bottom. (0/−1) lies 3.31 eV above the valence-band top and 0.07 eV below the conduction-band bottom.", "At a charge of +1, it has 6 Te at 2.89 to 3.43 Å and 3 Mg at 3.14 to 3.19 Å. At a charge of 0, with one unpaired electron, it has 3 Te at 2.73 Å and 6 Mg at 3.16 to 3.20 Å. At a charge of −1, it has 3 Te at 2.72 Å and 6 Mg at 2.90 to 3.12 Å, and 3 Mg atoms have moved 0.7 to 0.8 Å towards it.", "Formation energy, not settled: 0.10 eV with the Fermi level in mid-gap (−1.59 eV at the valence-band top and 1.60 eV at the conduction-band bottom), under the conditions of growth that favour the defect most, with a chemical potential, counted from the element at 0 K, of −0.74 eV for Li, in equilibrium with elemental Mg and solid Li₂Te from the Materials Project. Where the energy is below zero, the defect would form until it had moved the Fermi level.", "At a charge of −3 at least one starting structure didn't settle, or rearranged the whole cell, and is left out.", "These further numbers aren't settled. Another state at a charge of −3 isn't counted, since the whole cell rearranged. If it is counted, then by r²SCAN+rVV10's own states, at +1, 0, −1, −2 and −3, the uncounted state at a charge of −3 misses being stable by 1.18 eV."]}, "run_times": {"this_property": ["Our DFT code, r²SCAN single point, 2 runs (4 atoms): 2 s (75 k-points) and 3 s (320 k-points) on 4 vCPUs (AMD EPYC).", "Our DFT code, r²SCAN single point with band energies, 3 runs (4 atoms): from 2 s (75 k-points, bands at 3 k-points) to 5 s (75 k-points, bands at 60 k-points) on 4 vCPUs (AMD EPYC), summing to 10 s.", "Our DFT code, HSE06 single point with band energies (4 atoms, 48 k-points, bands at 3 k-points): 14 s on 16 vCPUs (Intel Xeon).", "Our DFT code, r²SCAN DFPT Γ-point phonons, permittivity and Born charges with their ground state (4 atoms, 75 k-points, 600-point k-mesh for the field's response in a reduced basis): 68 s on 4 vCPUs (AMD EPYC).", "pydefect, finite-size charge corrections, 17 runs: 2 s each on 4 vCPUs, summing to 34 s.", "Its runs, timed or not, include those on the perfect crystal, and any on an element, but not those behind its hull of competing phases."]}}